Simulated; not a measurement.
{"what": "The passage of one Ca atom through monolayer h-BN with a four-atom hole (one N and its three neighbours) whose 6 rim atoms each carry one H.", "series": ["Metals through monolayer h-BN with a four-atom hole (one N and its three neighbours) whose 6 rim atoms each carry one H (the metal changes)", "Ca through openings in monolayer h-BN (the opening changes)"], "method": "Plane-wave PAW DFT in our DFT code, with a smooth cutoff about 510 eV, Gaussian smearing of 0.01 eV, a dipole correction and a search for lower electronic states at each minimum and top. Structures, and every value that names no other method, are from r²SCAN+rVV10 on Γ alone, at its own lattice constant. The values of HSE06+rVV10, rev-vdW-DF2, RPBE are single points at those structures, and not their own minima or saddles. HSE06's rVV10 has our DFT code's own fitted damping. RPBE has no dispersion. The periodic cell is neutral, with one guest, and the sheet free-standing, with no substrate, metal film or field. Energies are static, with no zero-point or thermal terms, and with collinear spin and no spin–orbit coupling.", "search": "The learned potential PET-MAD-S 1.6 proposed the structures: it dropped the atom on up to ten spots of each face (or of one, where they're alike) and put it at 16 random places in the sheet, all within 3.1 Å of the defect's middle, and relaxed 10 ways through, of which 3 had their minima relaxed in DFT. The minima and tops given here were then relaxed in r²SCAN+rVV10, with every atom free and the cell fixed, the tops by a climbing elastic band. The atom was also dropped into the widest channel in r²SCAN+rVV10 itself. The path is the lowest over all those hops, which may be joined through copies by symmetry. Hops that looked far lower than the highest weren't climbed. No path was tried on which the atom stays behind in place of one of the sheet's, so a lower route may exist.", "lab_check": "The barriers are unchecked, as we found no measured one for a metal's passage through a known opening. Against related measurements, mostly on supported sheets or bulk crystals, r²SCAN+rVV10 missed two of our marks. Taking a top under the free atom's energy plus 0.3 eV as passable, it gave 4 of 5 reported outcomes (3 of them inferred with DFT's help), but not the only one that was blocked, Au at bilayer silica. For K on graphene it gave a binding 46% (0.46 eV) stronger, and a height just over 7% lower, than those on graphite, against marks of 25% and 7%. It met our marks on 6 bond lengths in graphene's holes (1.2% off on average; 4 are EXAFS fits of N-doped carbon powders) and on adatoms' sites and magnetism (5 of 6 right, but not Co's site).", "known_errors": "The search can miss a lower path or minimum. A second one, with other random starts and twice the effort, moved 5 of 58 random cases' barriers by over 0.1 eV: one down by 0.4 eV (53%), and four up by 8 to 14%. Another learned potential led DFT to a barrier over 0.1 eV lower in 2 of 27 (by 4 to 5%), and to such a deeper minimum in 1 of 28 (by 7% of its binding). Cells about twice as large moved 10 barriers by 0.05 eV on average (1.5% of their mean, but 45% of the smallest), and their binding energies by up to 7%, though the cases that depend most on the k-mesh weren't among them. In 4 cases VASP, on the same structures, differed by up to 0.02 eV in the barrier (at most 8%) and up to 0.13 eV in the binding energy (29% of that one).", "definitions": "A minimum counts if the guest has pulled none of the sheet's atoms from its place and lies within 3.9 Å of the defect's axis, or else only where no other was found. A landing is the lowest such one that an atom dropped from that side relaxed into, which can lie within the sheet, or at which the proposed paths stopped at over 0.5 Å from the middle on that side, if the way from there has the same top. A barrier is the path's top over that landing, so it leaves out the energy to get away again afterwards. The binding energy is the free atom's and the empty sheet's, less that of the deepest minimum that counts, which needn't lie on the path. A height is over the sheet's middle plane, as that lies about the atom. The solid metal is fcc Ca.", "empty_sheet": {"cell": "B33N35H6", "unstrained_lattice_constant_A": 2.499, "faces_are_alike": true, "widest_straight_channel_radius_to_the_nuclei_A": 1.78, "buckling_A": 1.79, "cell_moment_muB": {"r²SCAN+rVV10": 0.0, "HSE06+rVV10": 0.0, "rev-vdW-DF2": 0.0, "RPBE": 0.0}, "highest_filled_and_lowest_empty_level_from_the_upper_vacuum_eV": {"r²SCAN+rVV10": [-5.99, -0.99], "HSE06+rVV10": [-6.55, -1.15]}, "about": "This is the lowest form that was found from starts near the plain cut. One whose atoms have hopped to other sites could be lower.", "largest_move_as_the_opening_relaxed_A": 1.51}, "free_atom_moment_muB": {"r²SCAN+rVV10": 0.0, "HSE06+rVV10": 0.0, "rev-vdW-DF2": 0.0, "RPBE": 0.0}, "energies": {"barrier_from_above_eV": {"r²SCAN+rVV10": 1.11, "HSE06+rVV10": 1.48, "rev-vdW-DF2": 1.21, "RPBE": 1.55}, "binding_energy_eV": {"r²SCAN+rVV10": 0.33, "HSE06+rVV10": 0.26, "rev-vdW-DF2": 0.29, "RPBE": -0.11}, "top_over_the_free_atom_eV": {"r²SCAN+rVV10": 0.79, "HSE06+rVV10": 1.23, "rev-vdW-DF2": 0.93, "RPBE": 1.66}, "deepest_minimum_over_the_solid_metal_eV": {"r²SCAN+rVV10": 1.91}, "top_over_the_solid_metal_eV": {"r²SCAN+rVV10": 3.02}, "deepest_minimum_over_an_adatom_on_the_perfect_sheet_eV": {"r²SCAN+rVV10": -0.13, "HSE06+rVV10": -0.04, "rev-vdW-DF2": -0.08, "RPBE": 0.01}, "top_over_an_adatom_on_the_perfect_sheet_eV": {"r²SCAN+rVV10": 0.98, "HSE06+rVV10": 1.44, "rev-vdW-DF2": 1.14, "RPBE": 1.56}}, "agreement": {"barrier_from_above": "The 4 functionals span 0.44 eV (40% of r²SCAN+rVV10's value), and agree on the sign.", "binding_energy": "The 4 functionals span 0.44 eV (133% of r²SCAN+rVV10's value), and differ in sign.", "top_over_the_free_atom": "The 4 functionals span 0.87 eV (110% of r²SCAN+rVV10's value), and agree on the sign."}, "rates": {"about": "log₁₀ of the passages a second of an atom at the upper landing, by Arrhenius's law with an assumed, and not calculated, attempt frequency of 10¹³ per second. It leaves out getting away on the far side, and the atom's leaving by easier ways.", "at_100_C": {"r²SCAN+rVV10": -2.0, "HSE06+rVV10": -7.0, "rev-vdW-DF2": -3.3, "RPBE": -7.9, "spread_in_decades": 5.9}, "at_400_C": {"r²SCAN+rVV10": 4.7, "HSE06+rVV10": 1.9, "rev-vdW-DF2": 3.9, "RPBE": 1.4, "spread_in_decades": 3.3}}, "landing_from_above": {"height_A": 2.85, "nearest_neighbours_A": {"N": [2.67]}, "guest_hirshfeld_moment_muB": 0.03, "guest_bader_charge_e": 0.19, "largest_move_of_a_sheet_atom_A": 0.11, "cell_moment_muB": {"r²SCAN+rVV10": 0.0, "HSE06+rVV10": 0.0, "rev-vdW-DF2": 0.0, "RPBE": 0.0}, "highest_filled_and_lowest_empty_level_from_the_upper_vacuum_eV": {"r²SCAN+rVV10": [-3.53, -1.84], "HSE06+rVV10": [-3.69, -1.73]}}, "top_of_the_path": {"height_A": 0.01, "nearest_neighbours_A": {"H": [2.29, 2.33, 2.34, 2.38, 2.43], "N": [2.43, 2.59, 2.59], "B": [2.78]}, "guest_hirshfeld_moment_muB": 0.04, "guest_bader_charge_e": 0.64, "largest_move_of_a_sheet_atom_A": 0.79, "cell_moment_muB": {"r²SCAN+rVV10": 0.0, "HSE06+rVV10": 0.0, "rev-vdW-DF2": 0.0, "RPBE": 0.0}, "highest_filled_and_lowest_empty_level_from_the_upper_vacuum_eV": {"r²SCAN+rVV10": [-2.65, -1.34], "HSE06+rVV10": [-2.77, -1.32]}, "energy_of_bending_the_sheet_alone_eV": 1.37}, "path": {"about": "From above to below, in r²SCAN+rVV10. Energies count from the landing from above, and the images' include the smearing's entropy.", "steps": [{"minimum_eV": 0.0, "height_A": 2.85, "nearest_neighbours_A": {"N": [2.67]}}, {"hop": "climbed", "top_eV": 0.77, "images_height_A": [2.85, 2.79, 2.53, 2.24, 1.79, 1.04, 0.42], "images_eV": [0.0, 0.02, 0.13, 0.23, 0.5, 0.77, 0.73], "images_cell_moment_muB": [0.0, 0.0, 0.0, 0.0, 0.0, 0.0, 0.0]}, {"minimum_eV": 0.73, "height_A": 0.42, "nearest_neighbours_A": {"H": [2.44, 2.44, 2.45, 2.45, 2.52, 2.54], "N": [2.58, 2.58, 2.71, 2.72], "B": [2.94, 2.95]}}, {"hop": "climbed", "top_eV": 1.11, "images_height_A": [0.42, 0.39, 0.01, -0.11, -0.42], "images_eV": [0.73, 0.91, 1.11, 1.1, 0.73], "images_cell_moment_muB": [0.0, 0.0, 0.0, 0.0, 0.0]}, {"minimum_eV": 0.73, "height_A": -0.42, "nearest_neighbours_A": {"H": [2.44, 2.44, 2.45, 2.45, 2.52, 2.54], "N": [2.58, 2.58, 2.71, 2.72], "B": [2.94, 2.95]}}, {"hop": "a copy of another by symmetry", "top_eV": 0.77, "images_height_A": [-0.42, -1.04, -1.79, -2.24, -2.53, -2.79, -2.85], "images_eV": [0.73, 0.77, 0.5, 0.23, 0.13, 0.02, 0.0], "images_cell_moment_muB": [0.0, 0.0, 0.0, 0.0, 0.0, 0.0, 0.0]}, {"minimum_eV": 0.0, "height_A": -2.85, "nearest_neighbours_A": {"N": [2.67]}}], "crosses_this_far_from_the_axis_A": 0.3}, "structures": {"about": "Cartesian positions in Å, from r²SCAN+rVV10, of the guest and of 24 of the sheet's atoms about its way.", "cell": [[14.996, 0.0, 0.0], [-7.498, 12.987, 0.0], [0.0, 0.0, 14.0]], "empty": ["B -2.49 2.89 -0.25", "N -1.26 2.27 -0.64", "B 1.25 -3.62 0.19", "N 1.32 -2.20 0.01", "N 2.57 -0.04 -0.01", "B 0.00 2.96 -0.64", "N 1.26 2.33 -0.90", "B 2.54 -1.47 0.00", "B 3.76 0.72 -0.18", "B 2.51 2.92 -0.52", "N -3.78 -2.18 0.30", "B -3.75 0.71 0.24", "N -2.59 -0.04 0.63", "N -3.72 2.15 -0.01", "B -1.27 -3.64 0.52", "N 0.00 -4.33 0.35", "B -2.57 -1.48 0.64", "N -1.39 -2.25 0.89", "H -0.58 -1.79 1.28", "H -1.76 0.47 0.88", "H -1.28 1.29 -0.89", "H 1.27 1.40 -1.28", "H 1.71 0.46 0.17", "H 0.46 -1.71 -0.17"], "landing_from_above": ["Ca 2.29 0.20 2.73", "B -2.49 2.89 -0.23", "N -1.26 2.27 -0.63", "B 1.25 -3.62 0.15", "N 1.32 -2.20 -0.04", "N 2.57 -0.03 0.09", "B -0.01 2.96 -0.64", "N 1.26 2.33 -0.92", "B 2.53 -1.48 -0.01", "B 3.77 0.73 -0.17", "B 2.51 2.92 -0.54", "N -3.77 -2.18 0.30", "B -3.75 0.71 0.27", "N -2.59 -0.05 0.66", "N -3.72 2.15 0.02", "B -1.27 -3.63 0.50", "N 0.00 -4.32 0.33", "B -2.57 -1.48 0.64", "N -1.38 -2.25 0.89", "H -0.60 -1.79 1.33", "H -1.76 0.45 0.95", "H -1.28 1.28 -0.84", "H 1.25 1.42 -1.36", "H 1.69 0.46 0.06", "H 0.45 -1.70 -0.15"], "top_of_the_path": ["Ca -0.34 -0.06 0.10", "B -2.49 2.88 -0.14", "N -1.27 2.25 -0.63", "B 1.25 -3.60 0.15", "N 1.28 -2.18 -0.15", "N 2.60 -0.04 -0.23", "B -0.01 2.97 -0.63", "N 1.24 2.33 -0.94", "B 2.54 -1.46 -0.15", "B 3.80 0.72 -0.36", "B 2.52 2.92 -0.57", "N -3.78 -2.19 0.37", "B -3.77 0.71 0.36", "N -2.64 -0.05 0.89", "N -3.71 2.14 0.11", "B -1.27 -3.63 0.53", "N 0.00 -4.31 0.34", "B -2.61 -1.50 0.81", "N -1.39 -2.25 1.00", "H -0.66 -1.91 1.63", "H -2.06 0.42 1.61", "H -1.41 1.51 -1.34", "H 1.25 1.49 -1.51", "H 1.86 0.56 0.11", "H 0.62 -1.93 -0.91"]}, "run_times": ["relaxation with r²SCAN+rVV10 in our DFT code (2 atoms): 4 s on 8 vCPUs (AMD EPYC).", "starting structures, relaxed by the learned potential PET-MAD-S 1.6 (74 atoms): 88 s on 4 vCPUs (AMD EPYC).", "r²SCAN+rVV10 relaxations in our DFT code, with searches for lower electronic states, 20 runs (74 to 75 atoms): 35 to 387 s each on 16 vCPUs (AMD EPYC, Intel Xeon).", "a search for resting places and paths, by the learned potential PET-MAD-S 1.6 (75 atoms): 1,159 s on 8 vCPUs (Intel Xeon).", "r²SCAN+rVV10 climbing elastic band in our DFT code, with a search for lower electronic states at its top, 4 runs (75 atoms): 915 to 3,534 s each on 16 vCPUs (AMD EPYC, Intel Xeon).", "single points in our DFT code, with searches for lower electronic states, by r²SCAN+rVV10, rev-vdW-DF2, RPBE, 4 runs (1 to 75 atoms): 43 to 351 s each on 16 vCPUs (AMD EPYC, Intel Xeon).", "HSE06+rVV10 single point in our DFT code, started from r²SCAN+rVV10's, with searches for lower electronic states, 2 runs (75 atoms): 26 to 27 s each on one H100.", "single points in our DFT code, with searches for lower electronic states, by r²SCAN+rVV10 (74 atoms): 51 s on 16 vCPUs (Intel Xeon).", "HSE06+rVV10 single point in our DFT code, started from r²SCAN+rVV10's, with searches for lower electronic states, 2 runs (1 to 74 atoms): 23 to 24 s each on one H200.", "r²SCAN+rVV10 relaxation of the solid metal in our DFT code (1 atoms): 44 s on 8 vCPUs (AMD EPYC)."]}